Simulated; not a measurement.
{"formula": "GdB2", "space_group": "P6/mmm", "property": "surface energy and work function", "of": {"face": "(0 0 0 1)", "termination": "half a plane of Gd, with 2 B at 1.98 Å beneath it as cut"}, "method": {"name": "r²SCAN on a slab", "program": "dft", "known_error": "In our r²SCAN tests on four faces of Fe and Ni, work functions were 0.25 to 1.0 eV too low, and Fe's mean surface energy matched measurement; other magnets' are untested."}, "notes": ["The slab was started in the crystal's magnetic order, and no other was tried at the face.", "The surface stress is rough: in our test on one face of a metal, it went from 0.8 to 1.9 N/m with the mesh and the thickness.", "The moments are sizes, for each element's outermost atoms, however deep those lie. Each is within a sphere whose radius is about 0.4 of its atom's shortest bond, so a change in that bond at the face changes the value by that alone.", "The cut leaves half of one plane on each side, and a face that ends in a whole plane can have very different values.", "The cut breaks 63.8 Gd–B (2.75 Å) and 21.3 Gd–Gd (3.30 Å) bonds per nm², for the two new faces together.", "The slab is bare and stoichiometric. A learned potential (PET-OMat, with Tb for Gd) chose its cut and starting positions, from which r²SCAN relaxed it. A reconstruction may have been missed, and no other thickness was tried.", "The remaining notes are on the crystal's structure and ground state.", "The measured crystal that matches it was made under high pressure, and may be only metastable at normal pressure.", "r²SCAN can choose the wrong magnetic order in a metal."], "structure": {"cell": {"a": 3.296, "c": 3.966}, "sites": [["Gd", "1a", 0, 0, 0], ["B", "2d", "1/3", "2/3", 0.5]], "relaxed_in": "r²SCAN", "starting_structure": "a measured one from the Crystallography Open Database", "slab": {"atoms": 24, "thickness_A": 15.9, "surface_cell": {"a": 3.3, "b": 5.71, "gamma": 90.0}}}, "values": {"surface_energy_J_per_m2": 2.38, "work_function_eV": 3.11, "tensile_surface_stress_averaged_over_directions_N_per_m": 3.8, "outer_atoms_move_out_from_slab_middle_A": {"Gd": -0.22}, "moment_within_spheres_of_topmost_atoms_μB": {"Gd": 7.11}, "their_moment_within_spheres_in_the_crystal_μB": {"Gd": 7.09}}, "ground_state": {"method": "r²SCAN", "program": "dft", "energy_above_hull_meV_per_atom": 64, "magnetic_order": "ferromagnetic"}, "run_times": {"this_property": ["The learned potential PET-OMat, first guess at the structure, which DFT may not use (3 atoms): 8 s on 4 vCPUs (Intel Xeon).", "The learned potential PET-OMat, screening and relaxations of candidate slabs, 4 runs (at most 96 atoms): from 16 s (1 face) to 1.8 min (12 faces) on 16 vCPUs, summing to 2.9 min.", "r²SCAN relaxation in a fixed cell, 4 runs (spin-polarised, cell with vacuum): from 23 s (15 atoms, 121 k-points, 5 steps) to 31 s (24 atoms, 55 k-points, 5 steps) on 16 vCPUs (AMD EPYC), summing to 1.9 min.", "r²SCAN single point, 5 runs (spin-polarised): from 11 s (6 atoms, 2,890 k-points) to 72 s (15 atoms, 289 k-points, cell with vacuum) on 16 vCPUs, summing to 3.1 min.", "r²SCAN single point, 3 runs (spin-polarised): from 76 s (3 atoms, 5,474 k-points) to 99 s (6 atoms, 2,737 k-points) on 4 vCPUs, summing to 4.4 min.", "Together these used 2.4 vCPU-hours.", "These runs were for 4 cuts of its faces together."]}}